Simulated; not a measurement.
{"formula": "Mg5Se4S", "space_group": "Immm", "property": "point defect", "of": {"defect": "Se on S's site"}, "method": {"name": "r²SCAN supercell at one k-point, searched from several starting structures in PBEsol, corrected for its size, and set against HSE06's band edges", "program": "VASP 6.6.1, with our DFT code for the band edges and the permittivity, and pydefect 0.10.1 for the correction"}, "notes": ["Charges from +2 to −2 were calculated, in a supercell of 60 atoms whose images lie 11.5 Å apart. There, at one mean-value k-point, away from Γ, VASP relaxed 16 defect structures with PBEsol, and then, with r²SCAN, the best at each charge that the defect held. A relaxation stops, often at its first step in the second functional, once it is predicted to gain under 4 meV more in the first or 8 meV in the second, and that gain is counted. One that runs out of steps may have up to 50 meV left. The size correction (after Kumagai and Oba) uses a static permittivity of 16.7 to 18.6 by axis.", "Aligned by the mean electrostatic potential, HSE06's valence-band top lies 0.33 eV below r²SCAN's, and its conduction-band bottom 0.10 eV below r²SCAN's, whose gap is 2.47 eV with the supercell's settings. Unless it is said below, a deep level stays put while those edges move, so its depth changes by that edge's shift.", "An electron that might trap itself beside it wasn't sought. Only the nearest neighbours are listed, so longer bonds may be left out. HSE06 often makes so wide a gap too narrow, by a few tenths of an eV or, in the widest, by over 2 eV, so levels may lie further from one edge or both than is given, and one just inside the true gap may be missed. The edges' error also passes into the formation energies of charged states, and of those with a shallow or localised carrier.", "The remaining notes are on the crystal's structure and ground state.", "The gap in r²SCAN is typically 20 to 30% too narrow, by our tests."], "caution": "Some of these results are doubtful; see the notes after them.", "structure": {"cell": {"a": 3.83, "b": 5.422, "c": 19.167}, "sites": [["Mg", "2a", 0, 0, 0], ["Mg", "4i", 0, 0, 0.2016], ["Mg", "4i", 0, 0, 0.4055], ["Se", "4j", 0.5, 0, 0.0991], ["Se", "4j", 0.5, 0, 0.302], ["S", "2d", 0.5, 0, 0.5]], "relaxed_in": "r²SCAN", "starting_structure": "a calculated one from the Alexandria database"}, "values": {"host_band_gap_eV": 2.69, "stable_charges": [0], "transition_levels": [], "formation_energy_with_fermi_level_at_valence_band_top_eV": {"0": -0.06}, "formation_energy_with_fermi_level_in_mid_gap_eV": -0.06, "growth_for_these_energies": {"favours_the_defect": "most", "chemical_potentials_from_elements_at_0_K_eV": {"Se": 0.0, "S": -0.41}, "in_equilibrium_with": ["the phases into which the crystal would decompose, in its place", "solid MgS from the Materials Project", "solid MgSe from the Materials Project"]}}, "ground_state": {"method": "r²SCAN", "program": "our DFT code", "energy_above_hull_meV_per_atom": 17, "magnetic_order": "none"}, "notes_on_the_results": {"notes": ["The defect is neutral at every Fermi level, with no level in the gap.", "At a charge of 0, it has 6 Mg at 2.70 to 2.78 Å, where S had 6 Mg at 2.64 to 2.71 Å.", "These energies put the crystal 17 meV per atom above its competing phases of other formulas, which is within the functional's error, so it is taken as level with them, which narrows the chemical potentials' range or fixes them.", "With the Fermi level at the valence-band top, the formation energy is 1.17 eV at a charge of +2. By these runs that charge is never stable, and in a larger cell the defect may not keep it.", "When neutral it costs about nothing, so it mixes freely with the host."], "on_the_method": {"known_error": "This sort of defect wasn't checked systematically, but donors' levels deeper than 0.1 eV were 0.4 eV from measured ones on average, and anion vacancies' 0.6 eV; formation energies were 0.5 eV off for Schottky and Frenkel pairs, nearly all in halides, and a like calculation of neutral oxygen vacancies was 0.8 eV off."}}, "run_times": {"this_property": ["Our DFT code, r²SCAN single point (10 atoms, 48 k-points): 8 s on 4 vCPUs (AMD EPYC).", "Our DFT code, HSE06 single point with band energies (10 atoms, 64 k-points, bands at 1 k-point): 61 s on 16 vCPUs (AMD EPYC).", "Our DFT code, r²SCAN single point with band energies (10 atoms, 144 k-points, bands at 4 k-points): 11 s on 4 vCPUs (AMD EPYC).", "Our DFT code, r²SCAN DFPT Γ-point phonons, permittivity and Born charges with their ground state (10 atoms, 80 k-points, further k-points of its own for the field's response): 34 s on 16 vCPUs (AMD EPYC).", "pydefect, finite-size charge corrections, 17 runs: 2 to 3 s each on 4 vCPUs (AMD EPYC), summing to 39 s.", "Its runs, timed or not, include those on the perfect crystal, and any on an element, but not those behind its hull of competing phases."]}}